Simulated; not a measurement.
{"formula": "YMn6Ge6", "space_group": "P6/mmm", "property": "pair of antisites", "of": {"defect": "Ge and Mn on each other's sites", "charge": 0}, "method": {"name": "r²SCAN supercell, relaxed in a fixed cell", "program": "dft", "known_error": "It wasn't checked against measurement; in our tests larger cells changed it by up to 0.52 eV, and may change it by more where the two atoms aren't neighbours or leave their sites."}, "notes": ["Two nearby atoms of unlike elements, from among Ge, Mn and Y, were exchanged in an antiferromagnetic supercell of 104 atoms that repeats every 10.4 Å, and all atoms were relaxed in the fixed cell.", "An element's sites are numbered in the order in which the structure lists them.", "The remaining notes are on the crystal's structure and ground state.", "r²SCAN can give a metal moments that are too large, or that the real one lacks, and can choose the wrong order."], "structure": {"cell": {"a": 5.183, "c": 8.145}, "sites": [["Y", "1a", 0, 0, 0], ["Mn", "6i", 0.5, 0, 0.2517], ["Ge", "2c", "1/3", "2/3", 0], ["Ge", "2d", "1/3", "2/3", 0.5], ["Ge", "2e", 0, 0, 0.3448]], "relaxed_in": "r²SCAN", "starting_structure": "a calculated one from the Materials Project"}, "values": {"energy_to_exchange_two_nearby_atoms_eV": 2.24}, "ground_state": {"method": "r²SCAN", "program": "dft", "energy_above_hull_meV_per_atom": 36, "magnetic_order": "antiferromagnetic"}, "notes_on_the_results": {"notes": ["The cheapest pair is Ge2–Mn (2.52 Å), whose exchange takes 2.24 eV.", "The mean distance to the atoms that were nearest to each site goes from 2.52 to 2.56 Å with Mn on Ge2's site (1 Ge and 5 Mn, which end at 2.48 to 2.64 Å) and from 2.59 to 2.67 Å with Ge on Mn's site (5 Mn and 5 Ge, which end at 2.53 to 2.87 Å).", "The exchanged atoms' moments: Mn +3.8 μB, against −2.5 on its own site. Each is counted in a sphere whose size follows the atom's shortest bond, so part of a change can come from that. It has a net moment of 4.98 μB.", "A learned potential (PET-OMat) gave DFT its first guesses, and found no other low minimum by pushing the atoms around this pair, leaving aside any in which it goes back. Also relaxed: Ge3–Mn (2.70 Å), 0.16 eV higher; Ge1–Mn (2.54 Å), 0.25 eV higher; Ge3–Y (2.81 Å), 1.53 eV higher. That comparison is only on the relaxation's coarser k-points. Further pairs were relaxed only with that potential, which puts Mn–Y (3.30 Å), Ge2–Y (5.05 Å) and Ge1–Y (2.99 Å) higher, though it can misrank them."]}, "run_times": {"this_property": ["The learned potential PET-OMat, relaxations of a supercell with an antisite pair (104 atoms, 7 defect positions): 46 s on 16 vCPUs (AMD EPYC).", "r²SCAN relaxation in a fixed cell, 6 runs (104 atoms, 18 k-points, spin-polarised): from 5.7 min (5 steps) to 12 min (6 steps) on 16 vCPUs (Intel Xeon), summing to 53 min.", "r²SCAN single point, 4 runs (spin-polarised): from 66 s (26 atoms, 576 k-points) to 8.0 min (104 atoms, 18 k-points) on 16 vCPUs (Intel Xeon), summing to 19 min.", "r²SCAN single point (26 atoms, 72 k-points, spin-polarised): 64 s on 4 vCPUs (Intel Xeon).", "r²SCAN single point (104 atoms, 144 k-points, spin-polarised): 15 min on 32 vCPUs (Intel Xeon).", "Together these used 27 vCPU-hours.", "Its runs, timed or not, include those on the perfect crystal."]}}